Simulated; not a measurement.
{"material": "amorphous SiO₂/largely crystalline HfO₂ with an oxide layer of 75% P and 25% Y", "family": "dipole layers between amorphous silica and largely crystalline hafnia", "design": {"dopant": "P", "codopant": "Y", "share": 25}, "added_cations_1e14_per_cm2": {"P": 5.44, "Y": 1.81}, "method": "Learned potentials made this structure. NEP89 quenched the two films, and PET-MAD relaxed them, and then, with every mass set to 25 u, melted the middle of the stack at 5000 K, held it at 3200 K for 4.5 ps, cooled it to 1400 K in 9 ps and then to 100 K, and relaxed it. r²SCAN at 500 eV (PAW, Γ point, dipole correction) then relaxed it for up to 12 steps, towards 0.12 eV/Å. Atoms tagged 0 stayed where the potentials put them, and those tagged 2 moved as one body. The undoped stacks' and crystalline oxides' values were calculated beforehand in the DFT code, with the same PAW files. A threshold shift is the vacuum step of a blank, which is the same stack with a layer of HfO₂, less this stack's. Each film's order is measured by the strongest Bragg peak of its outermost 12 cations, which is 1 in a perfect crystal. With only that many atoms, even a glass has a sizeable peak by chance. They are mostly atoms that are held during the melt, so either film can be less ordered nearer the layer. A cell counts only if a chain of bonds to oxygen joins the silica to the hafnia. By our own rule, a bond is within 1.25 times the sum of two covalent radii, or 3.1 Å for Ag, Cd, Hg, Tl, Pb, Bi and Po. This test wasn't applied to the blank's cells, or to those of the check against measurements. In trials with P alone, no chain of bonds joined the silica to the hafnia in 3 of 16 cells. The shift of such a cell is that of two separate faces with the oxide between them, and not of a bonded gate stack.", "check_against_measurements": "This method missed its check: for six elements, differences between mean shifts were 0.32 V off, where 0.25 was allowed and predicting no change gives 0.44. That supports a large change's direction, and not its size. The other quantities are unchecked. No measured shift was compared for P. Measured with Y alone, in other stacks: −0.14 V for 0.1 nm of its oxide, and −0.22 V for 0.7 nm (Zheng et al., IEEE Transactions on Electron Devices, 2022).", "limits": "There is no silicon channel, gate metal or fixed charge, and the layer was put at the interface by hand. The potentials have no explicit long-range electrostatics. PET-MAD's energies favour large dipoles more than r²SCAN's do, so it probably exaggerates differences between layers. The slab's free faces can set its gap. The melt's height is fixed by an assumed volume for each oxide, which the added thickness mostly repeats.", "zero_of_the_shifts": "The blank only adds HfO₂ to HfO₂, which should shift nothing, yet its vacuum step lies 0.26 ± 0.05 V from that of the stack with no layer, for an unknown cause. So the zero of these shifts is unsure by about that much, and those from the blank were mostly more negative than the measured ones.", "threshold_shift_of_all_cells_V": {"mean": -0.42, "standard_error": 0.111, "cells": 114, "mean_from_the_stack_with_no_layer": -0.139}, "r2SCAN": {"vacuum_step_hafnia_less_silica_eV": -3.457, "slab_gap_eV": 2.533, "highest_filled_state_shares": {"Si": 0.0, "O": 0.95, "Hf": 0.01, "P": 0.04, "Y": 0.0}, "lowest_empty_state_shares": {"Si": 0.0, "O": 0.42, "Hf": 0.58, "P": 0.0, "Y": 0.01}, "threshold_shift_V": 1.365, "largest_force_left_eV_per_angstrom": 0.098, "dopants": {"P": {"effective_coordination_number": 3.9, "oxygen_bond_angstrom": 1.535, "share_of_its_oxygens_on_Si": 0.12, "share_of_its_oxygens_on_Hf": 0.75}, "Y": {"effective_coordination_number": 5.57, "oxygen_bond_angstrom": 2.283, "share_of_its_oxygens_on_Si": 0.0, "share_of_its_oxygens_on_Hf": 0.85}}, "strongest_Bragg_peak_of_the_outermost": {"Hf": 1.0, "Si": 0.47}, "fewest_bonds_to_cut_to_part_the_films": 3, "Si_O_Si_bridges": 47, "oxygens_on_one_Si": 3, "O_O_bonds": 0}, "structure_from_the_learned_potentials": {"cell_angstrom": [10.5, 10.5, 30.0], "elements": "Si O Si Si Si O O O O Si O O Si O O O O O Si O O Si O O Si Si O Si O Si O O O O Si O O Si O Si O O O Si Si O Si Si Si O Si O O O Si O O O O O O O O Si O O O O O Si O O O Hf Hf Hf Hf Hf Hf O Hf O Hf O O O O O Hf Hf O O O O Hf O O O Hf O O O O O Hf O O O O Hf Hf Hf Hf O O O O O O O O Hf O Hf O O O Hf O O O O Hf O O O O Hf O Hf O O Hf O O O O O O O P P O O O O O O O O P Y O P P O P O O Y", "tags": "11110110001110111110001100100110001001000111100100111100011001000011011112122121111121212221122221111212121121221211221111211221112211222222122211111111111111111111111111", "positions_angstrom": [[9.391, 8.457, 11.752], [9.191, 10.052, 11.791], [6.565, 7.469, 11.839], [2.704, 7.934, 9.302], [8.864, 7.868, 6.304], [10.102, 2.04, 11.784], [2.137, 7.532, 10.748], [5.533, 2.681, 6.641], [7.373, 4.471, 6.001], [2.384, 2.802, 8.857], [6.236, 2.818, 18.248], [9.35, 3.999, 10.31], [5.192, 4.634, 11.601], [10.433, 10.126, 8.532], [5.429, 0.73, 10.406], [8.754, 1.195, 9.728], [9.361, 7.969, 10.18], [3.172, 1.601, 9.622], [8.046, 7.432, 9.377], [9.747, 3.645, 5.352], [7.304, 3.575, 8.445], [9.928, 2.061, 5.732], [6.115, 5.888, 12.142], [0.332, 8.22, 12.45], [4.35, 5.27, 8.761], [6.373, 3.944, 7.151], [3.45, 9.408, 9.432], [0.784, 9.171, 7.52], [3.167, 4.187, 8.642], [2.272, 4.897, 12.859], [0.994, 4.275, 12.067], [6.188, 0.344, 5.622], [8.029, 0.079, 7.468], [1.421, 7.861, 8.205], [0.16, 3.349, 11.021], [2.064, 2.247, 7.393], [4.922, 0.519, 7.975], [5.874, 1.462, 11.795], [10.311, 8.581, 6.383], [8.949, 4.845, 6.134], [3.718, 6.763, 8.84], [3.058, 8.894, 12.813], [8.093, 7.709, 12.439], [8.546, 4.485, 9.008], [4.215, 0.375, 9.404], [1.906, 10.106, 6.836], [2.13, 1.106, 6.26], [8.891, 1.051, 11.345], [5.07, 1.144, 6.475], [5.334, 5.141, 7.492], [4.563, 9.537, 13.347], [5.443, 8.456, 12.399], [5.541, 3.073, 11.924], [7.892, 5.849, 9.493], [7.746, 10.481, 5.862], [3.649, 1.097, 5.676], [9.071, 6.394, 5.629], [5.242, 4.849, 10.012], [2.533, 4.059, 14.256], [9.815, 1.931, 7.361], [0.899, 1.515, 5.261], [5.185, 0.494, 12.866], [9.45, 4.824, 7.691], [9.256, 0.728, 8.3], [8.181, 7.773, 7.789], [7.981, 8.925, 5.422], [3.638, 4.783, 12.032], [7.481, 1.478, 11.969], [8.751, 1.072, 5.145], [1.923, 7.848, 12.333], [6.727, 7.884, 10.231], [1.088, 3.037, 9.747], [1.683, 9.081, 20.519], [7.001, 9.124, 24.426], [7.798, 8.79, 18.383], [8.751, 6.54, 23.327], [5.248, 1.288, 23.325], [3.639, 3.93, 20.701], [5.248, 6.537, 23.328], [5.648, 9.056, 14.72], [7.002, 5.597, 20.683], [5.404, 1.02, 21.19], [10.111, 3.418, 17.269], [5.811, 4.713, 16.519], [1.747, 10.418, 24.796], [3.721, 2.288, 19.477], [0.004, 5.131, 22.848], [1.712, 3.914, 21.116], [10.5, 9.126, 24.427], [1.748, 6.538, 23.332], [10.496, 10.38, 22.843], [2.604, 0.728, 16.526], [8.555, 1.312, 21.227], [3.497, 10.375, 22.841], [10.5, 3.874, 24.429], [7.0, 2.401, 23.037], [1.747, 2.724, 24.852], [5.191, 6.451, 21.275], [0.107, 7.903, 20.786], [3.004, 5.398, 16.3], [3.689, 5.426, 19.466], [8.75, 7.975, 24.854], [1.79, 1.196, 21.226], [5.248, 10.416, 24.797], [6.43, 9.486, 20.994], [0.0, 7.656, 23.037], [2.046, 6.454, 13.183], [1.401, 3.437, 16.376], [8.747, 10.417, 24.802], [3.442, 0.339, 20.589], [8.75, 1.288, 23.326], [3.5, 9.124, 24.425], [4.153, 1.555, 17.555], [1.749, 7.978, 24.855], [4.532, 9.036, 20.8], [8.157, 3.998, 17.197], [7.001, 10.374, 22.841], [3.498, 7.65, 23.04], [3.383, 10.439, 18.656], [6.993, 7.806, 19.998], [6.249, 8.313, 17.068], [7.056, 2.294, 20.247], [10.499, 2.408, 23.034], [2.153, 9.252, 17.431], [8.346, 3.942, 20.469], [7.0, 7.651, 23.038], [8.746, 5.166, 24.798], [3.398, 7.314, 20.477], [8.94, 6.415, 21.248], [6.913, 10.427, 19.368], [5.249, 2.724, 24.851], [3.495, 5.123, 22.845], [10.451, 4.63, 20.664], [5.774, 3.762, 20.855], [6.997, 5.125, 22.843], [3.498, 2.401, 23.038], [5.247, 5.166, 24.801], [3.498, 3.873, 24.428], [8.751, 2.725, 24.854], [1.746, 1.29, 23.323], [9.376, 9.156, 19.893], [5.25, 7.975, 24.852], [6.999, 3.872, 24.426], [1.749, 5.167, 24.808], [5.407, 0.154, 16.741], [3.68, 10.402, 14.567], [0.158, 3.408, 19.117], [1.534, 9.433, 15.484], [1.506, 1.185, 14.163], [0.113, 6.318, 19.312], [6.707, 4.193, 17.601], [10.261, 6.676, 17.793], [3.145, 7.748, 18.614], [8.761, 9.948, 16.994], [0.476, 0.069, 18.049], [3.806, 3.025, 16.219], [3.94, 8.53, 16.456], [9.936, 1.599, 16.262], [10.434, 5.448, 16.958], [0.677, 7.817, 17.446], [9.661, 0.608, 17.375], [4.493, 6.37, 17.452], [9.046, 1.478, 18.519], [2.24, 0.24, 14.994], [5.297, 9.218, 16.19], [8.803, 7.123, 17.81], [2.684, 4.0, 15.794], [6.582, 5.326, 18.697], [1.654, 6.562, 21.269], [10.405, 0.677, 20.249]]}, "structure_after_r2SCAN": {"cell_angstrom": [10.5, 10.5, 30.0], "elements": "Si O Si Si Si O O O O Si O O Si O O O O O Si O O Si O O Si Si O Si O Si O O O O Si O O Si O Si O O O Si Si O Si Si Si O Si O O O Si O O O O O O O O Si O O O O O Si O O O Hf Hf Hf Hf Hf Hf O Hf O Hf O O O O O Hf Hf O O O O Hf O O O Hf O O O O O Hf O O O O Hf Hf Hf Hf O O O O O O O O Hf O Hf O O O Hf O O O O Hf O O O O Hf O Hf O O Hf O O O O O O O P P O O O O O O O O P Y O P P O P O O Y", "tags": "11110110001110111110001100100110001001000111100100111100011001000011011112122121111121212221122221111212121121221211221111211221112211222222122211111111111111111111111111", "positions_angstrom": [[9.268, 8.489, 11.751], [9.182, 10.089, 11.827], [6.418, 7.554, 11.836], [2.693, 7.926, 9.286], [8.864, 7.868, 6.304], [9.981, 2.098, 11.784], [2.088, 7.506, 10.721], [5.533, 2.681, 6.641], [7.373, 4.471, 6.001], [2.384, 2.802, 8.857], [5.456, 2.832, 18.117], [9.33, 4.054, 10.283], [5.129, 4.659, 11.611], [10.433, 10.126, 8.532], [5.358, 0.695, 10.469], [8.712, 1.182, 9.73], [9.233, 8.015, 10.19], [3.166, 1.6, 9.621], [7.949, 7.45, 9.364], [9.747, 3.645, 5.352], [7.304, 3.575, 8.445], [9.928, 2.061, 5.732], [5.964, 5.972, 12.172], [0.204, 8.142, 12.421], [4.35, 5.27, 8.761], [6.373, 3.944, 7.151], [3.427, 9.402, 9.436], [0.784, 9.171, 7.52], [3.167, 4.187, 8.642], [2.186, 4.912, 12.8], [0.91, 4.307, 12.027], [6.188, 0.344, 5.622], [8.029, 0.079, 7.468], [1.421, 7.861, 8.205], [0.104, 3.352, 10.982], [2.064, 2.247, 7.393], [4.922, 0.519, 7.975], [5.768, 1.472, 11.839], [10.311, 8.581, 6.383], [8.949, 4.845, 6.134], [3.718, 6.763, 8.84], [2.87, 8.928, 12.764], [7.944, 7.797, 12.449], [8.518, 4.522, 8.987], [4.194, 0.366, 9.393], [1.906, 10.106, 6.836], [2.13, 1.106, 6.26], [8.807, 1.065, 11.349], [5.07, 1.144, 6.475], [5.334, 5.141, 7.492], [4.3, 9.615, 13.307], [5.322, 8.574, 12.42], [5.512, 3.105, 11.965], [7.824, 5.866, 9.485], [7.746, 10.481, 5.862], [3.649, 1.097, 5.676], [9.071, 6.394, 5.629], [5.224, 4.849, 10.028], [2.405, 4.089, 14.228], [9.815, 1.931, 7.361], [0.899, 1.515, 5.261], [4.962, 0.589, 12.943], [9.45, 4.824, 7.691], [9.256, 0.728, 8.3], [8.181, 7.773, 7.789], [7.981, 8.925, 5.422], [3.561, 4.75, 12.014], [7.377, 1.406, 12.007], [8.751, 1.072, 5.145], [1.792, 7.826, 12.277], [6.612, 7.902, 10.217], [1.074, 3.003, 9.756], [0.874, 8.938, 20.603], [6.15, 8.988, 24.442], [6.972, 8.83, 18.388], [7.9, 6.404, 23.343], [4.397, 1.153, 23.34], [2.869, 3.959, 20.679], [4.397, 6.402, 23.344], [5.074, 9.08, 14.788], [6.163, 5.491, 20.664], [4.554, 0.921, 21.226], [9.384, 3.736, 16.931], [5.019, 4.804, 16.467], [0.896, 10.283, 24.811], [2.952, 2.272, 19.544], [-0.848, 4.996, 22.863], [0.89, 3.792, 20.966], [9.649, 8.991, 24.442], [0.897, 6.403, 23.347], [9.645, 10.245, 22.858], [1.954, 0.792, 16.47], [7.703, 1.178, 21.284], [2.646, 10.24, 22.856], [9.648, 3.739, 24.444], [6.149, 2.266, 23.052], [0.896, 2.589, 24.868], [4.325, 6.309, 21.27], [-0.759, 7.825, 20.824], [2.188, 5.557, 16.244], [2.841, 5.424, 19.407], [7.899, 7.84, 24.869], [0.967, 1.092, 21.26], [4.397, 10.281, 24.813], [5.575, 9.45, 20.988], [-0.851, 7.521, 23.052], [1.984, 6.464, 13.163], [0.581, 3.654, 15.88], [7.896, 10.282, 24.817], [2.639, 0.306, 20.591], [7.899, 1.153, 23.342], [2.648, 8.989, 24.441], [3.417, 1.609, 17.61], [0.898, 7.843, 24.871], [3.685, 8.962, 20.765], [7.371, 4.067, 17.083], [6.15, 10.239, 22.857], [2.647, 7.515, 23.055], [2.57, 10.462, 18.654], [6.146, 7.803, 19.99], [5.442, 8.329, 17.12], [6.403, 2.207, 20.126], [9.648, 2.273, 23.049], [1.394, 9.36, 17.306], [7.628, 3.863, 20.435], [6.149, 7.516, 23.053], [7.895, 5.031, 24.814], [2.489, 7.306, 20.413], [8.12, 6.342, 21.239], [6.074, 10.455, 19.394], [4.398, 2.589, 24.866], [2.644, 4.988, 22.861], [9.709, 4.645, 20.512], [5.036, 3.675, 20.74], [6.146, 4.99, 22.858], [2.647, 2.266, 23.053], [4.396, 5.03, 24.816], [2.647, 3.738, 24.444], [7.9, 2.59, 24.87], [0.895, 1.155, 23.338], [8.539, 9.11, 19.956], [4.398, 7.84, 24.867], [6.148, 3.737, 24.442], [0.898, 5.032, 24.823], [4.68, 0.191, 16.792], [3.18, 10.543, 14.503], [-0.627, 3.732, 18.764], [0.962, 9.53, 15.333], [0.986, 1.312, 14.094], [-0.683, 6.446, 19.208], [5.924, 4.229, 17.514], [9.459, 6.881, 17.71], [2.282, 7.779, 18.563], [7.953, 10.108, 17.144], [-0.312, 0.25, 18.135], [2.933, 3.202, 16.524], [3.193, 8.599, 16.416], [9.064, 1.763, 16.426], [9.697, 5.751, 16.756], [-0.205, 8.096, 17.426], [8.834, 0.782, 17.548], [3.706, 6.433, 17.419], [8.187, 1.516, 18.768], [1.722, 0.337, 14.881], [4.562, 9.277, 16.206], [7.976, 7.217, 17.747], [2.01, 4.143, 15.713], [5.827, 5.305, 18.669], [0.763, 6.408, 21.25], [9.588, 0.545, 20.358]]}, "notes_on_the_results": {"note": "This is one small cell. Its step scatters from cell to cell by 0.6 to 1.2 V, depending on the layer, so only the mean of many is a prediction. A state's shares are as the DFT code divides it among the atoms, and another division would give other shares. In 26 of the 114 cells in the mean, cutting 3 bonds or fewer would part the two films. The other 88 have a mean shift of −0.44 ± 0.13 V."}, "run_times": ["melt and quench of 2 cells with the learned potential PET-MAD, 64 runs (170 atoms): 2,610 to 5,539 s each on 4 vCPUs (AMD EPYC, Intel Xeon).", "r²SCAN relaxation, 128 runs (170 atoms): 126 to 662 s each on 16 vCPUs (AMD EPYC, Intel Xeon).", "HSE06 single point, 3 runs (170 atoms): 481 to 887 s each on 16 vCPUs (AMD EPYC, Intel Xeon)."]}